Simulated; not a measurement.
{"property": "hyperfine couplings of a paramagnetic defect, as ESR and ENDOR would see them", "host": "bulk hexagonal BN", "formula": "BN", "defect": "Al on a site of B next to a vacancy of N", "symbol": "Al_B–v_N", "charge": 0, "spin_S": "1/2", "method": "Every coupling is calculated by DFT, and not measured, in the plane-wave PAW program VASP 6.6.1 (a patched build), with the tensors as in Szász, Hornos, Marsman and Gali (Phys. Rev. B 88, 075202). Each is under its method's name: the screened hybrid HSE06; DD-PBE0, an unscreened hybrid with a share of 1/ε∞ = 0.262 of exact exchange (with ε∞ from r²SCAN in our DFT code); the meta-GGA r²SCAN; or the GGA PBEsol. With less exact exchange a trapped carrier tends to spread further. The cell has 168 sites, on the measured lattice (Wyckoff, Crystal Structures, volume 1, 1963), with the Γ point alone, a cutoff of 400 eV and the PAW files Al_GW, B and N. The starting structure and the spin came from an earlier search over sites, shapes and spins, in r²SCAN and HSE06 in our DFT code. HSE06 relaxed it at that spin, aiming at forces under 0.05 eV/Å. Each method was then made self-consistent at that one structure and spin, from HSE06's orbitals. The contact term includes VASP's perturbative term for the core's polarisation at B and N, which VASP finds with a GGA's potential in every method. It leaves out the frozen core's polarisation at Al. The calculation is scalar-relativistic, with no spin–orbit coupling, and so has no g shift and no orbital term. It has no vibrations either. Nuclear spins, moments and abundances are from EasySpin's table, after Stone (IAEA INDC(NDS)-0658 and 0650).", "lab_check": "For nuclei other than transition-metal guests' own, the method passed its check against 73 measured couplings of 45 centres: HSE06's median error in a coupling's size was 7%, with 65 within 30%. DD-PBE0's was 7%, r²SCAN's 10% and PBEsol's 19%. HSE06's median error in 16 measured quadrupole couplings' sizes was 8%, and 58 of 71 centres had the point group of their source's model. Signs weren't checked, and many of the measured values were read from abstracts or from others' tables. Another 8 measured centres have no finished calculation.", "known_error": "In tests in HSE06 on a few centres, the largest coupling of the atom with the most spin changed by up to 7% in a cell twice as large (5 centres, in SiC, AlN, Si₃N₄ and HfO₂), by up to 3% with a higher cutoff and finer grids (9 centres), and by under 1% when relaxed further (10). In the first two of those tests, weaker couplings changed by up to 11% and 6%. All of those were at the Γ point. For five more centres in smaller cells of InGaZnO₄, In₂O₃ and ZnO, three of them at a mean-value point, the higher cutoff and finer grids changed none by over 4%. In narrower gaps the spin reaches further, and the errors are larger: for Se⁺ in Si, in PBEsol, 512 sites on a mesh changed the nearest Si's coupling by about 20%, and a weaker one by over a factor of two. Each PAW file was tested on a few small radicals or free ions, against all-electron X2C in PySCF in the same functional, with the coupling's operator by our own code. Each isotope below has VASP's error in a for the worst test with s-like spin, and for the worst with pure p or d spin, whose a comes from polarisation alone, where there was such a test. Those errors are percentages of the all-electron HSE06 value, and a positive one lies on the side away from zero. With p or d spin, much of r²SCAN's and PBEsol's difference from HSE06 in a is this error in the core's treatment, so b and the atoms' spins compare the functionals more fairly. The field gradients weren't tested in that way. Quadrupole couplings of B, Zn, Ga, Ge and In may be somewhat off. Searching 61 defects again, with three times the random moves, found a lower state at 7 of their 183 stable charges (4%).", "definitions": "Couplings are for H = S·A·I, with the state's whole spin S, and include the sign of the isotope's magnetic moment. The isotropic part a is the contact term. The axial part b is half of the dipolar principal value of largest size, so an axial tensor has a + 2b along its axis and a − b across it. At g = 2, 28.0 MHz splits a line by 1 mT. Vzz is the electric field gradient's principal value of largest size, and η is |Vxx − Vyy|/|Vzz|. In the methods other than HSE06, b and Vzz are from the principal values whose axes lie nearest to HSE06's. An atom's spin is the net spin, in electrons, of all the space that is nearer to it than to any other atom, so a vacancy's is shared among its neighbours. The parts by angular momentum are those within its PAW sphere, which misses much of a diffuse orbital and can take in some of a neighbour's. Places are in Å from the defect's middle. They and the axes are in the Cartesian frame of the primitive cell below. A small v is a vacancy.", "notes": ["The quadrupole coupling of Al may be somewhat too small, through its PAW file."], "structure_in_HSE06": {"in_words": "One Al lies 0.41 Å from a 3-fold site of B, with 2 N at 1.79 Å and 2 B at 2.19 to 2.21 Å. A 3-fold site of N is empty, 1.04 Å from the Al.", "atoms_as_element_x_y_z_spin": ["Al 0.45 0.27 0.00 0.12", "B -0.37 -1.76 0.22 0.34", "B -1.73 0.58 -0.22 0.34", "N 0.77 2.03 0.06 0.01", "N 2.14 -0.33 -0.06 0.01"]}, "spin_on_all_atoms_by_element": {"HSE06": {"Al": 0.12, "B": 0.75, "N": 0.13}, "DD-PBE0": {"Al": 0.12, "B": 0.75, "N": 0.13}, "r²SCAN": {"Al": 0.12, "B": 0.76, "N": 0.13}, "PBEsol": {"Al": 0.14, "B": 0.72, "N": 0.15}}, "isotopes": {"²⁷Al": {"I": "5/2", "γ/2π_MHz/T": 11.103, "Q_barn": 0.1466, "natural_abundance_percent": 100.0, "tests_on_radicals": {"with s-like spin": {"all_electron_a_in_HSE06_MHz": 640, "VASP's_error_percent": {"HSE06": -1, "r²SCAN": -5, "PBEsol": 0}}, "with pure p spin": {"all_electron_a_in_HSE06_MHz": -118, "VASP's_error_percent": {"HSE06": 4, "r²SCAN": 11, "PBEsol": -4}}, "VASP's_error_in_b_in_HSE06_percent": 0}}, "¹¹B": {"I": "3/2", "γ/2π_MHz/T": 13.663, "Q_barn": 0.04059, "natural_abundance_percent": 80.1, "tests_on_radicals": {"with s-like spin": {"all_electron_a_in_HSE06_MHz": 375, "VASP's_error_percent": {"HSE06": 1, "r²SCAN": 2, "PBEsol": 4}}, "with pure p spin": {"all_electron_a_in_HSE06_MHz": -22.0, "VASP's_error_percent": {"HSE06": 99, "r²SCAN": -81, "PBEsol": 5}}, "VASP's_error_in_b_in_HSE06_percent": 2}}, "¹⁴N": {"I": "1", "γ/2π_MHz/T": 3.078, "Q_barn": 0.02044, "natural_abundance_percent": 99.632, "tests_on_radicals": {"with s-like spin": {"all_electron_a_in_HSE06_MHz": 127, "VASP's_error_percent": {"HSE06": 2, "r²SCAN": 13, "PBEsol": 5}}, "with pure p spin": {"all_electron_a_in_HSE06_MHz": 26.2, "VASP's_error_percent": {"HSE06": 6, "r²SCAN": 67, "PBEsol": 22}}, "VASP's_error_in_b_in_HSE06_percent": 3}}}, "about_the_shells": "No symmetry was imposed on the runs. The approximate point group has those of the crystal's operations that keep the nearby atoms within 0.07 Å (0.2 Å in a flexible network, if its bonds match), and the main spins and their couplings within 15%, in HSE06 or on a mesh if one was run. Spins and tensors are averaged over it, since the supercell and its k-point often have less symmetry than the defect. Where they split like nuclei by more than that, the group found is too low. A shell is the nuclei of one element that lie about as far from the defect's middle and whose principal values match within about 5% of the largest, by symmetry or by chance. Its values are their mean, and its place, neighbours and axis are those of one of them. Only the defect's own atoms, those with the most spin and the most strongly coupled are given, and none that lies nearly as close to the defect's image in the next cell. The values are for one frozen structure, whose spin can be gathered on fewer atoms than ESR finds. A real centre that hops or tunnels between like distortions shows their average, and one on another of the host's sites may differ.", "approximate_point_group": "C2", "shells": [{"nucleus": "²⁷Al", "count": 1, "role": "the defect's own", "place_Å": "0.45 0.27 0.00", "from_the_nearest_atom_with_the_most_spin_Å": 2.19, "neighbours": "2 N at 1.79 Å", "spin_on_each_atom": {"HSE06": 0.121, "DD-PBE0": 0.121, "r²SCAN": 0.116, "PBEsol": 0.136}, "spin_in_its_sphere_in_HSE06": {"s": -0.011, "p": 0.035, "d": 0.031}, "isotropic_a_MHz": {"HSE06": -107, "DD-PBE0": -109, "r²SCAN": -94.7, "PBEsol": -49.6}, "axial_b_MHz": {"HSE06": 18.5, "DD-PBE0": 18.5, "r²SCAN": 18.2, "PBEsol": 18.0}, "principal_values_in_HSE06_MHz": [-128, -124, -70.4], "axis_of_b_in_HSE06": "0.38 -0.65 0.66", "quadrupole_coupling_eQVzz/h_MHz": {"HSE06": 33.8, "DD-PBE0": 33.9, "r²SCAN": 32.4, "PBEsol": 32.2}, "η_in_HSE06": 0.17}, {"nucleus": "¹¹B", "count": 2, "role": "the one with the most spin in HSE06", "place_Å": "-0.37 -1.76 0.22", "neighbours": "2 N at 1.43 Å", "spin_on_each_atom": {"HSE06": 0.339, "DD-PBE0": 0.34, "r²SCAN": 0.339, "PBEsol": 0.313}, "spin_in_its_sphere_in_HSE06": {"s": 0.053, "p": 0.153}, "isotropic_a_MHz": {"HSE06": 251, "DD-PBE0": 253, "r²SCAN": 263, "PBEsol": 217}, "core's_part_of_a_in_HSE06_MHz": -20.2, "axial_b_MHz": {"HSE06": 21.0, "DD-PBE0": 21.1, "r²SCAN": 21.8, "PBEsol": 18.5}, "principal_values_in_HSE06_MHz": [293, 231, 229], "axis_of_b_in_HSE06": "0.08 0.92 0.38", "quadrupole_coupling_eQVzz/h_MHz": {"HSE06": 3.75, "DD-PBE0": 3.77, "r²SCAN": 3.73, "PBEsol": 3.42}, "η_in_HSE06": 0.33}, {"nucleus": "¹⁴N", "count": 2, "place_Å": "0.87 -2.45 0.05", "from_the_nearest_atom_with_the_most_spin_Å": 1.43, "neighbours": "3 B at 1.43 to 1.47 Å", "spin_on_each_atom": {"HSE06": 0.03, "DD-PBE0": 0.03, "r²SCAN": 0.03, "PBEsol": 0.03}, "spin_in_its_sphere_in_HSE06": {"s": 0.005, "p": 0.018}, "isotropic_a_MHz": {"HSE06": 15.8, "DD-PBE0": 15.9, "r²SCAN": 16.8, "PBEsol": 13.4}, "core's_part_of_a_in_HSE06_MHz": -1.14, "axial_b_MHz": {"HSE06": 2.3, "DD-PBE0": 2.31, "r²SCAN": 2.43, "PBEsol": 2.12}, "principal_values_in_HSE06_MHz": [20.5, 14.2, 12.9], "axis_of_b_in_HSE06": "-0.49 0.78 0.40", "quadrupole_coupling_eQVzz/h_MHz": {"HSE06": -0.27, "DD-PBE0": -0.27, "r²SCAN": -0.31, "PBEsol": -0.34}, "η_in_HSE06": 0.21}, {"nucleus": "¹¹B", "count": 2, "place_Å": "0.85 -3.89 0.01", "from_the_nearest_atom_with_the_most_spin_Å": 2.47, "neighbours": "3 N at 1.44 Å", "spin_on_each_atom": {"HSE06": 0.012, "DD-PBE0": 0.012, "r²SCAN": 0.013, "PBEsol": 0.012}, "spin_in_its_sphere_in_HSE06": {"s": 0.003, "p": 0.009}, "isotropic_a_MHz": {"HSE06": 14.2, "DD-PBE0": 14.3, "r²SCAN": 15.1, "PBEsol": 12.2}, "core's_part_of_a_in_HSE06_MHz": -1.21, "axial_b_MHz": {"HSE06": 1.72, "DD-PBE0": 1.72, "r²SCAN": 1.84, "PBEsol": 1.62}, "principal_values_in_HSE06_MHz": [17.7, 12.7, 12.3], "axis_of_b_in_HSE06": "0.03 0.97 -0.23", "quadrupole_coupling_eQVzz/h_MHz": {"HSE06": 3.73, "DD-PBE0": 3.75, "r²SCAN": 3.75, "PBEsol": 3.44}, "η_in_HSE06": 0.04}, {"nucleus": "¹⁴N", "count": 2, "place_Å": "0.77 2.03 0.06", "from_the_nearest_atom_with_the_most_spin_Å": 2.9, "neighbours": "2 B at 1.41 to 1.43 Å and 1 Al at 1.79 Å", "spin_on_each_atom": {"HSE06": 0.01, "DD-PBE0": 0.01, "r²SCAN": 0.009, "PBEsol": 0.01}, "spin_in_its_sphere_in_HSE06": {"s": 0.001, "p": 0.006}, "isotropic_a_MHz": {"HSE06": 2.8, "DD-PBE0": 2.81, "r²SCAN": 2.94, "PBEsol": 2.57}, "core's_part_of_a_in_HSE06_MHz": -0.41, "axial_b_MHz": {"HSE06": 0.61, "DD-PBE0": 0.62, "r²SCAN": 0.64, "PBEsol": 0.63}, "principal_values_in_HSE06_MHz": [4.03, 2.25, 2.12], "axis_of_b_in_HSE06": "0.28 0.83 0.48", "quadrupole_coupling_eQVzz/h_MHz": {"HSE06": -1.35, "DD-PBE0": -1.35, "r²SCAN": -1.41, "PBEsol": -1.34}, "η_in_HSE06": 0.14}, {"nucleus": "¹⁴N", "count": 2, "place_Å": "-1.65 -2.39 0.10", "from_the_nearest_atom_with_the_most_spin_Å": 1.43, "neighbours": "3 B at 1.43 to 1.46 Å", "spin_on_each_atom": {"HSE06": 0.004, "DD-PBE0": 0.004, "r²SCAN": 0.003, "PBEsol": 0.006}, "spin_in_its_sphere_in_HSE06": {"p": 0.001}, "isotropic_a_MHz": {"HSE06": 1.95, "DD-PBE0": 1.91, "r²SCAN": 2.16, "PBEsol": 1.78}, "core's_part_of_a_in_HSE06_MHz": -0.04, "axial_b_MHz": {"HSE06": 0.84, "DD-PBE0": 0.84, "r²SCAN": 0.88, "PBEsol": 0.78}, "principal_values_in_HSE06_MHz": [3.62, 1.56, 0.66], "axis_of_b_in_HSE06": "0.32 0.84 0.43", "quadrupole_coupling_eQVzz/h_MHz": {"HSE06": -0.41, "DD-PBE0": -0.42, "r²SCAN": -0.4, "PBEsol": -0.36}, "η_in_HSE06": 0.38}, {"nucleus": "¹⁴N", "count": 2, "place_Å": "-0.45 -1.71 3.35", "from_the_nearest_atom_with_the_most_spin_Å": 3.13, "neighbours": "3 B at 1.45 Å", "spin_on_each_atom": {"HSE06": 0.01, "DD-PBE0": 0.01, "r²SCAN": 0.011, "PBEsol": 0.012}, "spin_in_its_sphere_in_HSE06": {"s": 0.001, "p": 0.005}, "isotropic_a_MHz": {"HSE06": 1.79, "DD-PBE0": 1.78, "r²SCAN": 2.27, "PBEsol": 1.97}, "core's_part_of_a_in_HSE06_MHz": -0.38, "axial_b_MHz": {"HSE06": 0.52, "DD-PBE0": 0.53, "r²SCAN": 0.59, "PBEsol": 0.55}, "principal_values_in_HSE06_MHz": [2.83, 1.27, 1.25], "axis_of_b_in_HSE06": "-0.05 -0.18 0.98", "quadrupole_coupling_eQVzz/h_MHz": {"HSE06": -0.07, "DD-PBE0": -0.09, "r²SCAN": -0.02, "PBEsol": 0.17}}, {"nucleus": "¹⁴N", "count": 2, "place_Å": "2.10 -4.60 -0.01", "from_the_nearest_atom_with_the_most_spin_Å": 3.78, "neighbours": "3 B at 1.44 to 1.45 Å", "spin_on_each_atom": {"HSE06": 0.002, "DD-PBE0": 0.002, "r²SCAN": 0.002, "PBEsol": 0.002}, "spin_in_its_sphere_in_HSE06": {"p": 0.001}, "isotropic_a_MHz": {"HSE06": 1.01, "DD-PBE0": 1.01, "r²SCAN": 1.15, "PBEsol": 0.91}, "core's_part_of_a_in_HSE06_MHz": -0.08, "axial_b_MHz": {"HSE06": 0.19, "DD-PBE0": 0.18, "r²SCAN": 0.2, "PBEsol": 0.18}, "principal_values_in_HSE06_MHz": [1.38, 0.85, 0.79], "axis_of_b_in_HSE06": "-0.58 0.79 -0.21", "quadrupole_coupling_eQVzz/h_MHz": {"HSE06": 0.14, "DD-PBE0": 0.15, "r²SCAN": 0.11, "PBEsol": 0.02}, "η_in_HSE06": 0.23}], "agreement_between_methods": {"about": "Each is against HSE06. The overlap is 1 − Σ|s − s′|/Σ(|s| + |s′|) over all atoms, and is 1 where their spins are the same. The counts and the mean are over the shells above that have a principal value of 5 MHz or more in HSE06, and the mean is of the changes' sizes, in the principal value whose axis lies nearest to that of HSE06's largest. DD-PBE0 has nearly HSE06's share of exact exchange in this host, so their agreement is little test.", "DD-PBE0": {"overlap_of_the_atoms'_spins": 1.0, "shells_with_the_same_sign_of_a": "4 of 4", "same_strongest_shell": true, "mean_change_in_the_largest_principal_value_percent": 1}, "r²SCAN": {"overlap_of_the_atoms'_spins": 0.99, "shells_with_the_same_sign_of_a": "4 of 4", "same_strongest_shell": true, "mean_change_in_the_largest_principal_value_percent": 7}, "PBEsol": {"overlap_of_the_atoms'_spins": 0.95, "shells_with_the_same_sign_of_a": "4 of 4", "same_strongest_shell": true, "mean_change_in_the_largest_principal_value_percent": 22}}, "host_crystal": {"space_group": "P6_3/mmc", "primitive_cell_Å": ["2.5040 0.0000 0.0000", "-1.2520 2.1685 0.0000", "0.0000 0.0000 6.6610"], "supercell_matrix": [[-2, 3, -1], [-2, 3, 1], [5, 3, -1]], "nearest_image_Å": 12.8}, "run_times": ["a rough start in PBEsol or PBEsol+U, an HSE06 relaxation, and the couplings in HSE06 and then in the three other methods, in VASP (167 atoms): 2,162 s on 16 vCPUs (AMD EPYC)."]}